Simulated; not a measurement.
{"material": "amorphous Ti₃₅Te₆₅ oxide", "family": "optical oxide films and glasses", "design": {"base": "Te", "second": "Ti", "second_percent": 35, "third": null, "third_percent": 0, "fourth": null, "fourth_percent": 0}, "nominal_atomic_percent": {"O": 66.67, "Te": 21.67, "Ti": 11.67}, "method": "One cell of this glass, which learned potentials quenched from the melt and DFT then relaxed. One cell's values scatter about the glass's. Springs kept the hot anions from pairing. So fast a quench leaves more disorder than a real glass has, and the composition may really crystallise or unmix. VASP then calculated the cells in r²SCAN+rVV10 at one k-point, without spin. A cell counts as relaxed if no force is over 0.15 eV/Å. A learned potential proposes how the ions follow a strain or a field, and directions in which it slides are pinned. That can leave one cell's modulus a fifth too high. The moduli are Voigt's averages, an upper bound. Neighbours are counted within 1.32 times the cation's usual distance to its three nearest anions, and their means are over the cations. The mean bond length averages each kind of bond's median. The formation energy is from the elements' crystals and molecules, whose runs had their own cutoff and k-meshes, with no correction. The electrons' responses are plain r²SCAN's. The spectrum is of independent electrons on a finer mesh, with the empty bands raised by HSE06's shift. Tauc's line is fitted where α is 30,000 to 200,000 per cm, and no gap is given where it ends well below the cells' lowest transitions. The index is at 633 nm, from ε∞ in a finite field, with that spectrum's dispersion.", "check_against_measurements": {"summary": "Against measurements on dense films and bulk glasses of oxides and oxynitrides, this method's mean error, and its root-mean-square error in a change, were: density 1% low and 5% (45 cases); Young's modulus 18% low and 21% (29 cases); index 1% high and 3% (34 cases); dielectric constant κ 3% low and 37% (76 cases); Tauc gap 13% low and 23% (31 cases, and 1 with no value). Over amorphous materials of all sorts, they were 1% high and 2% for 50 bond lengths, and 1% high and 13% for 53 coordination numbers. No formation energy or thermal conductivity was compared.", "properties": {"density": {"bar": "met", "least_change_taken_as_resolved": "12%"}, "Young's modulus": {"bar": "missed, with an error in a change of 21% (23% among films), against a bar of 11% and 64% for predicting no change", "least_change_taken_as_resolved": "26%"}, "refractive index": {"bar": "missed, with an error in a change of 4.1% among films, against a bar of 3.5% and 19% for predicting no change", "least_change_taken_as_resolved": "7%"}, "dielectric constant κ": {"bar": "missed, with an error in a change of 37% (45% among films), against a bar of 15% and 90% for predicting no change", "least_change_taken_as_resolved": "57%"}, "Tauc gap": {"bar": "missed, with an error in a change of 23%, against a bar of 9% and 39% for predicting no change", "least_change_taken_as_resolved": "26%"}, "mean bond length": {"bar": "missed, with an error in a change of 2.7% among films, against a bar of 2% and 22% for predicting no change", "least_change_taken_as_resolved": "4%"}, "mean coordination number": {"bar": "missed, with an error in a change of 13% (15% among films), against a bar of 10% and 69% for predicting no change", "least_change_taken_as_resolved": "17%"}}}, "atoms_in_the_cell": {"O": 68, "Te": 22, "Ti": 12}, "density_g_per_cm3": 5.022, "youngs_modulus_gpa": 60.962, "mean_coordination": 4.559, "mean_bond_length_angstrom": 1.931, "formation_energy_ev_per_atom": -1.859, "bulk_modulus_gpa": 42.626, "shear_modulus_gpa": 24.16, "failures": [], "structure_from_the_learned_potential": {"cubic_cell_side_angstrom": 11.281, "positions_angstrom": {"O": [[0.301, 0.243, 0.069], [3.569, 5.254, 1.456], [7.811, 2.389, 0.104], [8.353, 3.064, 3.003], [10.32, 5.54, 7.451], [1.772, 10.134, 9.675], [4.846, 1.171, 0.247], [1.128, 4.575, 9.374], [10.579, 4.309, 0.381], [1.781, 5.02, 6.088], [6.281, 5.314, 8.056], [10.666, 0.266, 8.628], [5.486, 3.789, 2.943], [3.642, 1.147, 6.149], [2.666, 1.087, 3.421], [2.247, 7.688, 5.779], [7.476, 6.738, 5.139], [0.33, 3.065, 7.217], [3.455, 3.322, 7.706], [3.976, 5.989, 7.354], [0.398, 0.09, 2.89], [6.29, 6.612, 10.575], [5.292, 3.181, 5.934], [10.213, 2.772, 9.645], [8.074, 4.935, 0.709], [6.828, 0.276, 9.788], [8.928, 7.421, 10.46], [0.632, 9.721, 7.096], [3.021, 3.334, 4.648], [9.023, 1.695, 6.824], [9.708, 1.173, 4.308], [5.718, 9.031, 1.734], [3.625, 9.818, 7.432], [9.659, 8.755, 5.419], [4.239, 0.798, 8.779], [4.589, 10.64, 3.653], [0.048, 2.869, 2.434], [2.697, 7.764, 11.157], [0.272, 0.631, 6.01], [5.43, 3.635, 0.198], [6.983, 0.824, 3.388], [0.625, 8.189, 3.55], [2.286, 10.345, 5.184], [2.541, 3.32, 0.067], [3.433, 7.965, 3.058], [9.92, 3.777, 5.12], [5.999, 6.521, 2.701], [0.971, 5.468, 2.244], [8.128, 7.258, 7.7], [3.778, 5.286, 9.965], [7.098, 11.094, 1.244], [9.991, 6.812, 1.422], [4.299, 10.049, 10.302], [6.08, 2.765, 8.894], [4.463, 5.635, 4.868], [4.561, 7.897, 8.832], [9.676, 9.526, 2.606], [3.014, 10.641, 1.228], [6.037, 0.588, 6.977], [2.061, 7.675, 8.357], [9.497, 0.922, 1.676], [11.217, 9.07, 0.335], [7.094, 9.289, 4.187], [5.361, 8.162, 6.137], [8.542, 4.863, 9.388], [9.252, 10.457, 10.916], [11.207, 6.111, 4.844], [10.842, 8.507, 9.133]], "Te": [[8.163, 5.382, 7.567], [0.718, 2.758, 9.011], [2.159, 11.124, 6.863], [1.691, 6.626, 4.176], [8.497, 2.504, 4.97], [7.712, 6.745, 0.573], [10.796, 7.337, 10.994], [9.965, 0.041, 6.862], [3.242, 0.295, 10.884], [0.4, 7.903, 7.447], [6.113, 5.233, 4.118], [2.7, 10.388, 3.211], [7.417, 10.143, 10.935], [2.205, 5.168, 11.011], [9.946, 7.986, 3.723], [5.393, 10.626, 8.233], [4.559, 7.495, 1.665], [4.236, 1.911, 4.479], [0.366, 1.709, 3.917], [4.092, 3.421, 1.519], [7.332, 8.409, 5.984], [10.549, 4.717, 2.252]], "Ti": [[6.279, 10.349, 3.018], [10.519, 10.764, 1.485], [7.913, 1.621, 1.983], [11.201, 4.648, 6.226], [3.511, 4.468, 6.251], [3.783, 7.737, 6.921], [9.057, 3.754, 10.703], [11.253, 10.4, 10.021], [4.94, 2.264, 7.515], [3.009, 8.661, 9.746], [5.129, 6.151, 9.145], [6.127, 2.162, 10.556]]}}, "structure_relaxed_by_dft": {"cubic_cell_side_angstrom": 11.391, "positions_angstrom": {"O": [[0.277, 0.18, 0.085], [3.64, 5.288, 1.428], [7.902, 2.411, 0.09], [8.466, 3.057, 3.047], [10.431, 5.555, 7.51], [1.749, 10.191, 9.762], [4.875, 1.174, 0.207], [1.122, 4.602, 9.533], [10.629, 4.275, 0.398], [1.824, 5.086, 6.167], [6.365, 5.399, 8.145], [10.813, 0.24, 8.692], [5.471, 3.871, 3.006], [3.588, 1.205, 6.234], [2.683, 1.099, 3.495], [2.323, 7.729, 5.815], [7.517, 6.848, 5.115], [0.396, 3.12, 7.321], [3.478, 3.391, 7.812], [4.022, 6.069, 7.44], [0.398, 0.111, 2.886], [6.344, 6.675, 10.651], [5.291, 3.194, 6.04], [10.288, 2.85, 9.676], [8.13, 4.976, 0.659], [6.869, 0.295, 9.91], [8.987, 7.501, 10.566], [0.659, 9.774, 7.087], [3.043, 3.384, 4.727], [9.194, 1.677, 6.861], [9.85, 1.199, 4.347], [5.817, 9.122, 1.756], [3.672, 9.891, 7.515], [9.685, 8.809, 5.403], [4.245, 0.787, 8.862], [4.633, 10.773, 3.63], [0.043, 2.875, 2.453], [2.703, 7.85, 11.232], [0.329, 0.631, 6.075], [5.516, 3.623, 0.261], [7.04, 0.844, 3.388], [0.617, 8.251, 3.646], [2.386, 10.433, 5.24], [2.612, 3.362, 0.069], [3.492, 8.14, 3.075], [10.057, 3.8, 5.191], [5.992, 6.6, 2.752], [0.98, 5.457, 2.244], [8.241, 7.298, 7.709], [3.819, 5.335, 10.056], [7.149, 11.22, 1.236], [10.105, 6.836, 1.394], [4.306, 10.149, 10.398], [6.083, 2.784, 9.014], [4.527, 5.677, 4.959], [4.594, 7.966, 8.912], [9.81, 9.588, 2.639], [3.095, 10.774, 1.269], [6.007, 0.608, 7.049], [2.07, 7.761, 8.424], [9.558, 0.894, 1.711], [11.255, 9.127, 0.305], [7.123, 9.448, 4.251], [5.442, 8.239, 6.221], [8.625, 4.948, 9.483], [9.303, 10.589, 11.015], [11.367, 6.149, 4.924], [10.928, 8.609, 9.18]], "Te": [[8.245, 5.43, 7.667], [0.706, 2.811, 9.126], [2.174, 11.202, 6.903], [1.708, 6.704, 4.265], [8.658, 2.52, 5.031], [7.754, 6.777, 0.526], [10.851, 7.388, 11.097], [10.133, 0.03, 6.926], [3.29, 0.278, 11.016], [0.402, 7.988, 7.558], [6.15, 5.306, 4.152], [2.753, 10.52, 3.242], [7.474, 10.277, 11.04], [2.277, 5.205, 11.14], [10.056, 8.045, 3.73], [5.396, 10.745, 8.301], [4.625, 7.633, 1.714], [4.239, 1.958, 4.586], [0.387, 1.706, 3.917], [4.147, 3.464, 1.545], [7.427, 8.489, 5.995], [10.678, 4.725, 2.254]], "Ti": [[6.339, 10.483, 3.04], [10.599, 10.87, 1.494], [7.984, 1.648, 2.01], [11.341, 4.678, 6.304], [3.548, 4.53, 6.34], [3.859, 7.823, 6.971], [9.122, 3.777, 10.789], [11.361, 10.459, 10.114], [4.925, 2.289, 7.63], [3.027, 8.745, 9.826], [5.158, 6.22, 9.213], [6.194, 2.163, 10.666]]}}, "run_times": ["melt and quench on the learned potential PET-MAD-S 1.6 (with VASP's single points, to correct its pressure), 6 runs (99 to 102 atoms): 7,966 to 10,055 s each on 4 vCPUs (AMD EPYC).", "r²SCAN+rVV10 relaxation in VASP, 6 runs (99 to 102 atoms): 370 to 1,433 s each on 16 vCPUs (AMD EPYC, Intel Xeon).", "r²SCAN response to a field in VASP, 4 runs (99 to 102 atoms): 951 to 2,099 s each on 16 vCPUs (AMD EPYC, Intel Xeon).", "r²SCAN+rVV10 force constants in VASP, 4 runs (99 to 102 atoms): 541 to 731 s each on 16 vCPUs (AMD EPYC, Intel Xeon).", "r²SCAN+rVV10 elastic constants in VASP, 5 runs (99 to 102 atoms): 797 to 1,343 s each on 16 vCPUs (AMD EPYC, Intel Xeon).", "HSE06 levels in VASP, 4 runs (99 to 102 atoms): 239 to 387 s each on 16 vCPUs (AMD EPYC, Intel Xeon).", "r²SCAN optical spectrum in VASP, 4 runs (99 to 102 atoms): 580 to 904 s each on 16 vCPUs (AMD EPYC, Intel Xeon).", "r²SCAN+rVV10 elastic constants in VASP, with no result: 877 s on 16 vCPUs (AMD EPYC)."]}